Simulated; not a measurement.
{"formula": "FeTe2O5Br", "space_group": "P2_1/c", "property": "relaxed structure and ground state", "method": {"name": "HSEsol", "program": "dft", "in_general": "The crystal is relaxed with density functional theory in a plane-wave PAW code, using HSEsol, a hybrid of PBEsol with a quarter of exact exchange at short range, with spin. DFT starts from a learned potential's guess (PET-MAD or PET-OMat) where that lies near the starting structure, and from the starting structure too where the guess goes far. A few collinear magnetic orders are tried wherever a moment survives, and the relaxation keeps the starting symmetry unless such an order lowers it. All this is at 0 K, for perfectly ordered crystals, without zero-point energy, spin–orbit coupling, a Hubbard U or long-range dispersion forces. Here r²SCAN relaxes each crystal first and searches its magnetic orders. HSEsol then relaxes it again on a coarser k-mesh, and its energy is corrected to the usual mesh by the change that r²SCAN shows between the two. In HSE06, where we tested it, that leaves an error of about 2 meV per atom in an insulator, and up to 20 in a metal. Where both functionals give a crystal no moments and a gap of over 0.15 eV, and r²SCAN shows that the coarser mesh displaces its structure, that is corrected in the same way.", "caveats": ["HSEsol keeps HSE06's screening length, which HSE06's authors chose partly by its agreement with 13 solids' measured band gaps, and this crystal may have been among them."]}, "values": {"volume_Å3_per_atom": 16.38, "density_g_per_cm3": 5.31, "formation_energy_eV_per_atom": -1.152, "band_gap_eV": 2.88, "least_direct_gap_eV": 2.9, "magnetic_order": "ferrimagnetic", "net_spin_moment_μB_per_formula_unit": 0.0, "largest_atomic_spin_moment_μB": 3.94}, "structure": {"cell": {"a": 13.348, "b": 6.558, "c": 14.187, "beta": 108.3}, "sites": [["Fe", "4e", 0.0619, 0.2046, 0.1451], ["Fe", "4e", 0.1165, 0.0022, 0.4762], ["Te", "4e", 0.1107, 0.6879, 0.2138], ["Te", "4e", 0.1956, 0.5177, 0.522], ["Te", "4e", 0.2795, 0.2133, 0.3616], ["Te", "4e", 0.3604, 0.0335, 0.6405], ["Br", "4e", 0.3834, 0.6409, 0.7783], ["Br", "4e", 0.4329, 0.7139, 0.0437], ["O", "4e", 0.0096, 0.2418, 0.2531], ["O", "4e", 0.037, 0.5125, 0.1041], ["O", "4e", 0.0884, 0.7024, 0.4497], ["O", "4e", 0.0993, 0.5771, 0.6366], ["O", "4e", 0.1111, 0.2142, 0.0206], ["O", "4e", 0.1866, 0.0179, 0.38], ["O", "4e", 0.2092, 0.2277, 0.7272], ["O", "4e", 0.2087, 0.0521, 0.894], ["O", "4e", 0.2271, 0.5898, 0.0933], ["O", "4e", 0.3308, 0.2361, 0.546]], "relaxed_in": "HSEsol", "starting_structure": "a measured one from the Crystallography Open Database", "before_relaxation": {"space_group": "P2_1/c", "cell": {"a": 13.396, "b": 6.597, "c": 14.29, "beta": 108.12}, "sites": [["Fe", "4e", 0.0621, 0.2052, 0.1437], ["Fe", "4e", 0.1178, 0.0015, 0.4757], ["Te", "4e", 0.1083, 0.6904, 0.2137], ["Te", "4e", 0.197, 0.5167, 0.5191], ["Te", "4e", 0.2802, 0.2119, 0.3582], ["Te", "4e", 0.3624, 0.0342, 0.6384], ["Br", "4e", 0.3824, 0.6451, 0.7782], ["Br", "4e", 0.4348, 0.7174, 0.0434], ["O", "4e", 0.0119, 0.2437, 0.2538], ["O", "4e", 0.037, 0.5127, 0.1031], ["O", "4e", 0.089, 0.7015, 0.4479], ["O", "4e", 0.0973, 0.5774, 0.6362], ["O", "4e", 0.111, 0.2134, 0.0186], ["O", "4e", 0.1872, 0.0172, 0.3778], ["O", "4e", 0.2097, 0.2294, 0.7245], ["O", "4e", 0.2108, 0.0527, 0.8921], ["O", "4e", 0.2281, 0.5882, 0.0908], ["O", "4e", 0.3348, 0.2381, 0.545]]}}, "measured": ["Measured at 291 K: a = 13.396 Å, b = 6.597 Å, c = 14.290 Å and β = 108.12° (Becker et al., Journal of the American Chemical Society, 2006; COD 4101394). The relaxed volume is 1.8% smaller. In the measured cell, the relaxed fractional coordinates put every atom within 0.07 Å of its measured place."], "notes_on_the_results": {"notes": ["Relaxed FeTe₂O₅Br: space group P2_1/c, 72 atoms in the primitive cell, 16.38 Å³ per atom, 5.31 g/cm³", "Neighbours: Fe1 has 6 O at 1.89 to 2.10 Å [FeO₆ octahedron, uneven bonds, angles 78 to 110°]. Fe2 has 6 O (5 at 1.89 to 2.01 and 1 at 2.37 Å) [FeO₆ octahedron, uneven bonds, angles 74 to 105°]. Te1 has 3 O (1 at 1.84, 1 at 1.87 and 1 at 1.94 Å) [TeO₃ trigonal pyramid]. Te2 has 4 O (3 at 1.89 to 1.93 and 1 at 2.40 Å) [TeO₃ trigonal pyramid]. Te3 has 3 O (1 at 1.86, 1 at 1.88 and 1 at 1.93 Å) and 1 Br at 3.12 Å [TeO₃ trigonal pyramid]. Te4 has 2 O at 1.84 and 1.88 Å (95° apart) and 3 Br (1 at 2.51, 1 at 3.19 and 1 at 3.32 Å) [TeO₂Br trigonal pyramid]. Br1 has 3 Te (1 at 3.12, 1 at 3.19 and 1 at 3.32 Å). Br2 has 1 Te at 2.51 Å. O1, O6, O7 and O9 have 1 Te at 1.84 to 1.88 Å and 1 Fe at 1.89 to 2.00 Å (Te–O–Fe 124 to 139°). O2 has 1 Te at 1.94 Å and 3 Fe (1 at 2.01, 1 at 2.10 and 1 at 2.37 Å). O3 and O5 have 1 Te at 1.89 to 1.91 Å and 2 Fe at 1.97 to 2.07 Å. O4 has 2 Te at 1.87 and 2.40 Å and 1 Fe at 1.93 Å. O8 has 2 Te at 1.93 Å (127° apart). O10 has 1 Te at 1.84 Å. The shortest Fe–Fe distance is 3.14 Å.", "Formation energy: −1.152 eV per atom, from ferromagnetic bcc Fe (space group Im-3m), trigonal Te (space group P3_121), solid Br₂ (space group Cmce) and O₂ molecules.", "Magnetism: undecided, since a doubled cell would be over our limit of 80 atoms, and so no order that alternates from cell to cell was tried. The results here are for the lowest order that was found without doubling the cell, which is ferrimagnetic, with no net moment. That doubt is from r²SCAN's search. Its opposed Fe moments are equal, as in an antiferromagnet, and it counts as ferrimagnetic only because no symmetry relates their sites. Spins are opposed in all of the Fe1–Fe2 pairs at 3.14 Å and in all at 3.33 Å. The moments within atomic spheres, whose radii are about 0.4 of each atom's shortest bond and so grow with it, are Fe1 3.94, Fe2 −3.92, O1 0.12, O4 0.10, O6 −0.14, O7 0.08, O9 −0.10 μB. r²SCAN searched the magnetic orders from 45 collinear starts, and its best with opposed spins was then relaxed in HSEsol, as were parallel spins. In HSEsol it lies 12.0 meV per Fe below them. In r²SCAN itself, the best order with opposed spins lies 25 meV per Fe below parallel spins.", "r²SCAN had relaxed the crystal to 17.07 Å³ per atom.", "Band gap (HSEsol): 2.88 eV, indirect, from a point near k = (0, 0.28, 0) to Γ. At their nearest, the two edges' k-points lie 0.27 Å⁻¹ apart. Both edges belong to the spin of the positive moments. The least direct gap within one spin is 2.90 eV, at a point near k = (0, 0.28, 0). On this structure r²SCAN's gap is 1.65 eV, from a point near k = (0, 0.28, 0) to the zone-boundary point k = (0.5, 0, 0), and its least direct gap within one spin is 1.70 eV. Here k is in the reciprocal axes of the conventional cell."]}, "run_times": {"this_calculation": ["The learned potential PET-OMat, first guess at the structure, which DFT may not use (72 atoms): 17 s on 4 vCPUs (AMD EPYC).", "r²SCAN single point, 48 runs (72 atoms): from 11 s (9 k-points, light settings) to 92 s (9 k-points, spin-polarised, light settings) on 16 vCPUs, summing to 36 min.", "r²SCAN single point, 2 runs (72 atoms, 2 k-points, spin-polarised): 36 to 39 s each on 4 vCPUs (AMD EPYC).", "r²SCAN relaxation, 6 runs (72 atoms, spin-polarised): from 92 s (36 k-points, 2 steps) to 5.3 min (12 k-points, 11 steps) on 16 vCPUs, summing to 17 min.", "HSEsol single point, 4 runs (72 atoms, 2 k-points, spin-polarised): 10 to 16 min each on 32 vCPUs, summing to 52 min.", "PBEsol+U single point, 2 runs (72 atoms, 4 k-points, spin-polarised): 13 to 18 s each on 16 vCPUs (AMD EPYC).", "HSEsol relaxation, 2 runs (72 atoms, 2 k-points, spin-polarised, 8 steps): 35 to 37 min each on 32 vCPUs (AMD EPYC).", "r²SCAN single point with band energies, 3 runs (72 atoms, 36 k-points, spin-polarised): from 97 s (bands at 32 k-points) to 2.4 min (bands at 36 k-points) on 16 vCPUs (AMD EPYC), summing to 5.8 min.", "HSEsol single point with band energies (72 atoms, 4 k-points, bands at 3 k-points, spin-polarised): 24 min on 32 vCPUs (Intel Xeon).", "Together these used 95 vCPU-hours."]}}